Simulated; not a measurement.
{"formula": "RbSb4F13", "space_group": "I4/m", "property": "lattice thermal conductivity", "of": {"temperature_K": 300}, "method": {"name": "harmonic phonons by finite displacements in r²SCAN+rVV10", "program": "Our DFT code for the forces and phonopy 4.13 for the interpolation, with our own scripts for the force constants and sums", "known_error": "In our tests of r²SCAN, 11 of 136 crystals with a measured structure had an imaginary mode, and in 7 crystals whose lowest mode was at 20i to 73i cm⁻¹, VASP's lay within 9 cm⁻¹ of it."}, "notes": ["The values leave out spin–orbit coupling.", "The remaining notes are on the crystal's structure and ground state.", "The gap of a halide in r²SCAN+rVV10 is typically 25 to 35% too narrow, by our tests."], "caution": "Some of these results are doubtful; see the notes after them.", "structure": {"cell": {"a": 9.95, "c": 5.753}, "sites": [["Rb", "2a", 0, 0, 0], ["Sb", "8h", 0.2233, 0.4976, 0], ["F", "2b", 0, 0, 0.5], ["F", "8h", 0.0654, 0.6178, 0], ["F", "16i", 0.1151, 0.2087, 0.2596]], "relaxed_in": "r²SCAN+rVV10", "starting_structure": "a calculated one from the Materials Cloud three-dimensional crystals database, as copied in the data set Massive Atomic Diversity"}, "values": {"conductivity_W_per_m_K": null}, "ground_state": {"method": "r²SCAN+rVV10", "program": "our DFT code", "energy_above_hull_meV_per_atom": 71, "magnetic_order": "none"}, "notes_on_the_results": {"notes": ["No conductivity was calculated, since the Boltzmann equation needs every phonon to be real.", "There are imaginary modes at 4 of the 4 wavevectors that were calculated. The lowest calculated mode is 122i cm⁻¹ at Γ. It has 71% of its kinetic energy on F and 27% on Sb, and moves the atoms mostly perpendicular to c. F moves furthest. So the crystal would distort at 0 K, unless zero-point motion prevents it. Heat can make such a structure stable, which harmonic phonons can't show.", "The remaining notes are on the crystal's structure and ground state.", "The crystal lies 71 meV per atom above another structure of this formula, one built by analogy with a form of KSb₄F₁₃, in space group I-4."]}, "run_times": {"this_property": ["Our DFT code, r²SCAN+rVV10 single point, 19 runs (18 atoms, 32 k-points): 13 to 24 s each on 4 vCPUs, summing to 5.6 min.", "Our DFT code, r²SCAN+rVV10 single point, 54 runs (36 atoms, 16 k-points): 9 to 16 s each on 16 vCPUs (AMD EPYC), summing to 11 min.", "Our DFT code, r²SCAN DFPT permittivity and Born charges with their ground state (18 atoms, 32 k-points, further k-points of its own for the field's response): 12 s on 4 vCPUs (AMD EPYC 9R45).", "phonopy, phonon spectrum and thermal properties from given force constants (18 atoms): 8 s on 4 vCPUs (AMD EPYC).", "phonopy, phonon density of states from given force constants (18 atoms): 4 s on 4 vCPUs (AMD EPYC).", "Together these used 3.4 vCPU-hours."]}}